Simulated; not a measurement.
{"material": "LuB₂ on GaN(10-10)", "family": "contacts to nitride semiconductors", "design": {"semiconductor": "GaN", "face": "(10-10)", "contact": "LuB2"}, "name": "LuB₂ on GaN(10-10)", "semiconductor": "GaN", "semiconductor_face": "(10-10)", "contact": "LuB2", "contact_structure": "relaxed from COD 1510749", "contact_space_group": "P6/mmm", "spin": "none, so any magnetic order is left out", "terminating_element": null, "segregated_element": null, "method": "Periodic cells of alternating semiconductor and contact, each with two interfaces and its own orientation of the contact, which takes the strain. The learned potential PET-MAD chose each cell's endings and arrangement. Our DFT code then relaxed all but the semiconductor's middle in r²SCAN (PAW, 480 eV). A barrier joins r²SCAN's Fermi level to the bulk's HSE06 band edges through the electrostatic potential in that middle, with spin–orbit coupling in the valence edge. It and the interface energy are means of the cell's two interfaces. The interface energy is against the bulk semiconductor and the strained contact, whose strain energy is the learned potential's, at the chemical potentials given, which are in the middle of any range that is left free, and against the pure element for any added atoms. That with no reservoir has each cell at the potentials that favour it least, of those that the two crystals allow. A relaxation has settled once its forces are under 0.12 eV/Å and the next step promises under 0.03 eV, or once they are under 0.35 eV/Å and two steps have gained under 0.03 eV.", "check_against_measurements": {"summary": "This method failed its comparison with measurements on such contacts. Against published electron barriers of 13 contacts on GaN and AlN, it was 1.16 eV off (root mean square), though studies of n-type and p-type layers differ by more than that among themselves. Within one study, the difference between two contacts was 1.00 eV off, which is worse than the 0.42 eV of predicting none. AlGaN₂, BN, most compounds and interface energies are unchecked. That comparison came before the search was made to favour stoichiometric faces, and a rerun of most of its cases was still worse than predicting none. The calculated gaps of GaN and AlN are 3.15 and 5.61 eV, against a measured 3.43 (Liu et al., MRS Proceedings) and 6.02 (Physical Review B 82, 075208, 2010). So these values are this method's, and aren't known to be a real contact's.", "properties": {}}, "known_limit": "Where our DFT code holds a lanthanide's 4f shell in the core, it uses pslibrary's PAW files with an added f projector. That projector was set by agreement with VASP, so a repeat in VASP isn't wholly independent.", "notes": ["with one cell, the barrier is that of the arrangement found, and another search could give a different one", "the 4f electrons of Lu are held in the core, as for a trivalent atom", "every interface is clean and at 0 K; the search lets the outer 3 to 4 Å of each crystal mix, which for a reactive metal can take up most or all of the contact, as that may be only 11 Å thick", "the search is short and can miss the lowest arrangement, and the barriers have no image lowering or band bending", "the k-mesh is shifted to leave out the zone's centre, so states at a band's very edge aren't sampled; a negative barrier means that the Fermi level lies in the band, and its size is rough", "VASP supplied the band edges' small steps from the k-mesh to the true extrema, and the spin–orbit shift", "in choosing the cells, any more or less N than a stoichiometric face has was priced at whichever end of the semiconductor's range of chemical potentials favours it least"], "electron_barrier_eV": 0.8, "hole_barrier_eV": 2.35, "hse06_band_gap_eV": 3.15, "interface_energy_J_per_m2": 1.65, "interface_energy_with_no_reservoir_J_per_m2": 2.23, "values_are": "means over the cells", "cells_without_a_result": 0, "barrier_standard_error_eV": 0.27, "barrier_standard_error_is": "from the 0.27 eV by which such a contact's cells usually scatter", "chemical_potentials_against_the_elements_eV": {"Ga": -0.65, "N": -0.65, "Lu": -1.19, "B": -0.59}, "cells": [{"contact_face": "(10-10)", "contact_strains_percent": [-1.4, -6.5], "area_angstrom2": 66.2, "formula": "B52Ga72Lu30N72", "electron_barrier_eV": 0.8, "hole_barrier_eV": 2.35, "interface_energy_J_per_m2": 1.65, "rough_electron_barriers_at_the_semiconductors_upper_and_lower_faces_from_the_field_in_its_middle_eV": [0.94, 0.67], "k_mesh": [4, 4, 1], "largest_force_eV_per_angstrom": 0.048, "relaxation_settled": true, "thickest_mixed_layer_angstrom": 0.0, "contact_atoms": 82, "contact_atoms_over_3.6_angstrom_from_the_semiconductors": 52, "structure_from_the_learned_potential": {"lattice_angstrom": [[6.377, 0.0, 0.0], [0.0, 10.388, 0.0], [-0.004, -1.738, 39.071]], "species": ["Lu", "Lu", "Lu", "Lu", "Lu", "Lu", "B", "B", "B", "B", "B", "B", "B", "B", "B", "B", "B", "B", "Lu", "Lu", "Lu", "Lu", "Lu", "Lu", "N", "N", "Ga", "Ga", "Ga", "Ga", "N", "N", "Ga", "N", "N", "N", "N", "Ga", "Ga", "Ga", "N", "N", "Ga", "Ga", "Ga", "Ga", "N", "N", "Ga", "Ga", "N", "N", "N", "N", "Ga", "Ga", "N", "N", "N", "N", "Ga", "Ga", "Ga", "Ga", "Ga", "N", "Ga", "N", "Ga", "N", "Ga", "N", "Ga", "N", "Ga", "N", "Ga", "N", "Ga", "N", "Ga", "N", "Ga", "N", "Ga", "N", "Ga", "N", "Ga", "N", "Ga", "N", "Ga", "N", "Ga", "N", "Ga", "N", "Ga", "N", "Ga", "N", "Ga", "N", "Ga", "N", "Ga", "N", "Ga", "N", "Ga", "N", "Ga", "N", "Ga", "N", "Ga", "N", "Ga", "N", "Ga", "N", "Ga", "N", "Ga", "N", "Ga", "N", "Ga", "Ga", "Ga", "Ga", "N", "N", "N", "N", "N", "N", "N", "N", "Ga", "Ga", "Ga", "Ga", "Ga", "Ga", "Ga", "Ga", "N", "N", "N", "N", "N", "N", "N", "N", "Ga", "Ga", "Ga", "Ga", "Ga", "Ga", "Ga", "Ga", "N", "N", "N", "N", "B", "B", "B", "B", "Lu", "Lu", "Lu", "Lu", "Lu", "Lu", "B", "B", "B", "B", "B", "B", "B", "B", "B", "B", "B", "B", "Lu", "Lu", "Lu", "Lu", "Lu", "Lu", "B", "B", "B", "B", "B", "B", "B", "B", "B", "B", "B", "B", "Lu", "Lu", "Lu", "Lu", "Lu", "Lu", "B", "B", "B", "B", "B", "B", "B", "B", "B", "B", "B", "B"], "cartesian_positions_angstrom": [[4.786, 3.712, -16.705], [1.599, 3.722, -16.704], [4.786, 7.269, -16.7], [1.599, 7.257, -16.698], [4.786, 0.285, -16.584], [1.6, 0.284, -16.577], [6.361, 5.487, -15.818], [3.212, 5.485, -15.812], [3.19, 2.047, -15.545], [6.383, 2.046, -15.542], [3.191, 8.92, -15.506], [6.381, 8.918, -15.51], [4.787, 5.484, -15.131], [1.603, 5.481, -14.937], [4.783, 2.073, -14.841], [1.601, 2.087, -14.837], [4.784, 8.905, -14.835], [1.599, 8.886, -14.824], [6.337, 3.951, -13.682], [6.34, 6.996, -13.655], [3.242, 3.943, -13.651], [3.242, 6.996, -13.629], [0.004, 0.306, -13.497], [3.194, 0.319, -13.462], [1.602, 5.465, -13.435], [4.778, 5.429, -12.489], [1.541, 8.649, -11.961], [4.864, 8.673, -11.945], [1.502, 2.3, -11.944], [4.913, 2.264, -11.896], [1.598, 0.325, -11.866], [4.781, 0.312, -11.858], [4.78, 5.147, -10.507], [4.781, 3.176, -10.152], [1.596, 3.175, -10.11], [4.782, 8.471, -9.997], [1.592, 8.479, -9.995], [1.596, 10.417, -9.948], [4.776, 10.409, -9.935], [1.591, 5.058, -9.891], [3.235, 5.802, -9.362], [6.325, 5.802, -9.361], [3.188, 7.77, -9.212], [6.375, 7.771, -9.202], [3.216, 2.596, -9.176], [6.349, 2.598, -9.162], [-0.002, 0.671, -9.103], [3.186, 0.671, -9.098], [3.218, 5.191, -7.39], [6.346, 5.193, -7.387], [3.191, 3.248, -7.358], [3.188, 8.402, -7.355], [-0.0, 8.403, -7.35], [6.373, 3.25, -7.351], [0.001, 10.363, -7.286], [3.186, 10.362, -7.285], [1.594, 5.821, -6.506], [4.781, 5.838, -6.467], [4.782, 0.636, -6.409], [1.593, 0.639, -6.409], [1.595, 7.78, -6.435], [4.781, 7.794, -6.429], [1.596, 2.598, -6.43], [4.781, 2.592, -6.422], [4.783, -0.005, -4.571], [4.782, 8.428, -4.6], [4.783, 5.196, -4.595], [4.782, 3.243, -4.603], [1.594, -0.006, -4.573], [1.594, 8.423, -4.605], [1.595, 5.197, -4.612], [1.594, 3.243, -4.606], [3.188, 7.792, -3.682], [3.188, 5.836, -3.682], [3.188, 2.599, -3.682], [3.188, 0.642, -3.682], [6.377, 7.792, -3.682], [6.377, 5.836, -3.682], [6.377, 2.599, -3.682], [6.377, 0.642, -3.682], [6.377, 0.002, -1.841], [6.377, 8.433, -1.841], [6.377, 5.196, -1.841], [6.377, 3.239, -1.841], [3.188, 0.002, -1.841], [3.188, 8.433, -1.841], [3.188, 5.196, -1.841], [3.188, 3.239, -1.841], [4.783, 7.792, -0.92], [4.783, 5.836, -0.92], [4.783, 2.599, -0.92], [4.783, 0.642, -0.92], [1.594, 7.792, -0.92], [1.594, 5.836, -0.92], [1.594, 2.599, -0.92], [1.594, 0.642, -0.92], [1.594, 0.002, 0.92], [1.594, 8.433, 0.92], [1.594, 5.196, 0.92], [1.594, 3.239, 0.92], [4.783, 0.002, 0.92], [4.783, 8.433, 0.92], [4.783, 5.196, 0.92], [4.783, 3.239, 0.92], [6.377, 7.792, 1.841], [6.377, 5.836, 1.841], [6.377, 2.599, 1.841], [6.377, 0.642, 1.841], [3.188, 7.792, 1.841], [3.188, 5.836, 1.841], [3.188, 2.599, 1.841], [3.188, 0.642, 1.841], [3.188, 0.002, 3.682], [3.188, 8.433, 3.682], [3.188, 5.196, 3.682], [3.188, 3.239, 3.682], [6.377, 0.002, 3.682], [6.377, 8.433, 3.682], [6.377, 5.196, 3.682], [6.377, 3.239, 3.682], [1.594, 7.796, 4.594], [1.593, 5.839, 4.59], [1.594, 2.599, 4.601], [1.594, 0.644, 4.599], [4.784, 7.796, 4.594], [4.784, 5.839, 4.59], [4.783, 2.599, 4.601], [4.782, 0.644, 4.599], [4.788, 5.193, 6.406], [1.59, 5.193, 6.406], [4.785, 10.393, 6.423], [1.593, 10.393, 6.423], [1.593, 8.435, 6.45], [4.785, 8.435, 6.45], [1.594, 3.238, 6.467], [4.784, 3.238, 6.467], [3.189, 5.836, 7.302], [6.377, 5.828, 7.328], [3.189, 0.648, 7.339], [6.377, 0.648, 7.345], [3.189, 7.791, 7.35], [6.378, 7.785, 7.355], [3.19, 2.597, 7.377], [6.378, 2.599, 7.382], [3.19, 5.196, 9.101], [6.379, 5.191, 9.146], [3.19, 10.377, 9.148], [6.378, 10.378, 9.158], [3.19, 8.442, 9.212], [6.378, 8.443, 9.215], [3.19, 3.242, 9.276], [0.002, 3.237, 9.282], [4.785, 5.907, 9.964], [1.594, 5.908, 9.964], [4.781, 0.597, 10.048], [1.597, 0.596, 10.048], [4.786, 7.871, 10.14], [1.594, 7.872, 10.14], [4.786, 2.542, 10.176], [1.596, 2.542, 10.176], [4.546, 5.458, 11.754], [1.841, 5.459, 11.754], [4.734, 0.188, 11.944], [1.649, 0.189, 11.945], [1.601, 8.368, 12.072], [4.778, 8.367, 12.071], [4.777, 2.576, 12.134], [1.603, 2.574, 12.135], [1.545, 3.725, 12.975], [4.837, 3.725, 12.977], [1.592, 7.25, 12.986], [4.794, 7.251, 12.986], [6.378, 1.935, 13.685], [3.19, 1.96, 13.69], [0.004, 8.987, 13.705], [3.192, 8.982, 13.723], [6.378, 5.489, 13.907], [3.19, 5.488, 13.998], [1.587, 3.706, 14.81], [4.794, 3.705, 14.81], [4.788, 7.274, 14.82], [1.592, 7.274, 14.821], [1.595, 0.268, 14.93], [4.786, 0.268, 14.93], [3.19, 0.281, 15.697], [6.378, 0.279, 15.699], [6.378, 3.721, 15.727], [6.378, 7.241, 15.735], [3.19, 3.709, 15.738], [3.19, 7.25, 15.755], [4.786, 2.002, 16.686], [4.786, 8.958, 16.697], [4.788, 5.482, 16.692], [1.595, 2.002, 16.686], [1.595, 8.958, 16.696], [1.592, 5.482, 16.692], [6.378, 3.736, 17.65], [6.379, 0.283, 17.706], [6.378, 7.222, 17.651], [3.189, 3.735, 17.65], [3.19, 0.283, 17.704], [3.19, 7.223, 17.652], [4.783, 3.742, 18.569], [4.783, 0.28, 18.587], [4.783, 7.22, 18.56], [1.594, 3.742, 18.565], [1.594, 0.28, 18.586], [1.594, 7.22, 18.559], [3.188, 2.013, 19.539], [3.188, 8.942, 19.549], [3.189, 5.485, 19.52], [6.378, 2.014, 19.537], [6.378, 8.941, 19.548], [6.378, 5.485, 19.519], [4.783, 3.75, 20.478], [4.782, 0.261, 20.526], [4.782, 7.229, 20.513], [1.594, 3.75, 20.48], [1.594, 0.264, 20.531], [1.594, 7.226, 20.518], [3.181, 3.752, 21.382], [3.185, 0.266, 21.389], [3.184, 7.221, 21.361], [6.383, 3.752, 21.382], [6.38, 0.266, 21.39], [6.38, 7.222, 21.364]]}, "structure_relaxed_in_r2scan": {"lattice_angstrom": [[6.377, 0.0, 0.0], [0.0, 10.388, 0.0], [-0.001, -1.756, 39.18]], "species": ["Lu", "Lu", "Lu", "Lu", "Lu", "Lu", "B", "B", "B", "B", "B", "B", "B", "B", "B", "B", "B", "B", "Lu", "Lu", "Lu", "Lu", "Lu", "Lu", "N", "N", "Ga", "Ga", "Ga", "Ga", "N", "N", "Ga", "N", "N", "N", "N", "Ga", "Ga", "Ga", "N", "N", "Ga", "Ga", "Ga", "Ga", "N", "N", "Ga", "Ga", "N", "N", "N", "N", "Ga", "Ga", "N", "N", "N", "N", "Ga", "Ga", "Ga", "Ga", "Ga", "N", "Ga", "N", "Ga", "N", "Ga", "N", "Ga", "N", "Ga", "N", "Ga", "N", "Ga", "N", "Ga", "N", "Ga", "N", "Ga", "N", "Ga", "N", "Ga", "N", "Ga", "N", "Ga", "N", "Ga", "N", "Ga", "N", "Ga", "N", "Ga", "N", "Ga", "N", "Ga", "N", "Ga", "N", "Ga", "N", "Ga", "N", "Ga", "N", "Ga", "N", "Ga", "N", "Ga", "N", "Ga", "N", "Ga", "N", "Ga", "N", "Ga", "N", "Ga", "Ga", "Ga", "Ga", "N", "N", "N", "N", "N", "N", "N", "N", "Ga", "Ga", "Ga", "Ga", "Ga", "Ga", "Ga", "Ga", "N", "N", "N", "N", "N", "N", "N", "N", "Ga", "Ga", "Ga", "Ga", "Ga", "Ga", "Ga", "Ga", "N", "N", "N", "N", "B", "B", "B", "B", "Lu", "Lu", "Lu", "Lu", "Lu", "Lu", "B", "B", "B", "B", "B", "B", "B", "B", "B", "B", "B", "B", "Lu", "Lu", "Lu", "Lu", "Lu", "Lu", "B", "B", "B", "B", "B", "B", "B", "B", "B", "B", "B", "B", "Lu", "Lu", "Lu", "Lu", "Lu", "Lu", "B", "B", "B", "B", "B", "B", "B", "B", "B", "B", "B", "B"], "cartesian_positions_angstrom": [[4.784, 3.748, -16.745], [1.594, 3.752, -16.747], [4.783, 7.263, -16.755], [1.595, 7.259, -16.748], [4.784, 0.292, -16.656], [1.594, 0.29, -16.653], [6.366, 5.502, -15.88], [3.2, 5.5, -15.881], [3.185, 2.046, -15.626], [6.381, 2.045, -15.617], [3.186, 8.951, -15.622], [6.38, 8.95, -15.624], [4.784, 5.508, -15.15], [1.594, 5.506, -14.976], [4.784, 2.077, -14.899], [1.594, 2.081, -14.884], [4.783, 8.917, -14.889], [1.596, 8.912, -14.867], [6.304, 3.973, -13.684], [6.31, 7.017, -13.677], [3.26, 3.969, -13.688], [3.26, 7.011, -13.671], [-0.0, 0.316, -13.501], [3.191, 0.314, -13.5], [1.595, 5.48, -13.48], [4.781, 5.44, -12.422], [1.591, 8.653, -11.993], [4.79, 8.69, -11.951], [1.596, 2.326, -11.979], [4.78, 2.283, -11.91], [1.595, 0.337, -11.894], [4.783, 0.322, -11.874], [4.783, 5.151, -10.488], [4.782, 3.185, -10.133], [1.595, 3.192, -10.116], [4.783, 8.487, -9.992], [1.594, 8.486, -10.005], [1.594, 10.428, -9.982], [4.782, 10.429, -9.957], [1.594, 5.076, -9.911], [3.231, 5.812, -9.324], [6.335, 5.811, -9.323], [3.189, 7.786, -9.218], [6.377, 7.785, -9.216], [3.213, 2.61, -9.179], [6.353, 2.61, -9.18], [0.005, 0.682, -9.106], [3.184, 0.683, -9.106], [3.215, 5.201, -7.396], [6.351, 5.201, -7.395], [3.191, 3.257, -7.347], [3.188, 8.415, -7.345], [0.001, 8.415, -7.344], [6.374, 3.256, -7.348], [0.004, 10.373, -7.305], [3.185, 10.373, -7.304], [1.594, 5.829, -6.49], [4.783, 5.843, -6.462], [4.783, 0.642, -6.41], [1.594, 0.647, -6.407], [1.595, 7.788, -6.44], [4.783, 7.8, -6.436], [1.594, 2.605, -6.435], [4.783, 2.598, -6.43], [4.783, -0.003, -4.582], [4.783, 8.43, -4.594], [4.783, 5.196, -4.604], [4.783, 3.243, -4.598], [1.594, -0.004, -4.582], [1.594, 8.427, -4.597], [1.594, 5.198, -4.618], [1.594, 3.244, -4.599], [3.188, 7.792, -3.682], [3.188, 5.836, -3.682], [3.188, 2.599, -3.682], [3.188, 0.642, -3.682], [6.377, 7.792, -3.682], [6.377, 5.836, -3.682], [6.377, 2.599, -3.682], [6.377, 0.642, -3.682], [6.377, 0.002, -1.841], [6.377, 8.433, -1.841], [6.377, 5.196, -1.841], [6.377, 3.239, -1.841], [3.188, 0.002, -1.841], [3.188, 8.433, -1.841], [3.188, 5.196, -1.841], [3.188, 3.239, -1.841], [4.783, 7.792, -0.92], [4.783, 5.836, -0.92], [4.783, 2.599, -0.92], [4.783, 0.642, -0.92], [1.594, 7.792, -0.92], [1.594, 5.836, -0.92], [1.594, 2.599, -0.92], [1.594, 0.642, -0.92], [1.594, 0.002, 0.92], [1.594, 8.433, 0.92], [1.594, 5.196, 0.92], [1.594, 3.239, 0.92], [4.783, 0.002, 0.92], [4.783, 8.433, 0.92], [4.783, 5.196, 0.92], [4.783, 3.239, 0.92], [6.377, 7.792, 1.841], [6.377, 5.836, 1.841], [6.377, 2.599, 1.841], [6.377, 0.642, 1.841], [3.188, 7.792, 1.841], [3.188, 5.836, 1.841], [3.188, 2.599, 1.841], [3.188, 0.642, 1.841], [3.188, 0.002, 3.682], [3.188, 8.433, 3.682], [3.188, 5.196, 3.682], [3.188, 3.239, 3.682], [6.377, 0.002, 3.682], [6.377, 8.433, 3.682], [6.377, 5.196, 3.682], [6.377, 3.239, 3.682], [1.594, 7.794, 4.604], [1.593, 5.838, 4.584], [1.594, 2.599, 4.611], [1.594, 0.645, 4.588], [4.783, 7.794, 4.604], [4.784, 5.838, 4.584], [4.783, 2.599, 4.611], [4.782, 0.645, 4.588], [4.788, 5.195, 6.415], [1.589, 5.195, 6.416], [4.783, 10.395, 6.424], [1.593, 10.395, 6.424], [1.593, 8.436, 6.446], [4.784, 8.436, 6.446], [1.594, 3.24, 6.462], [4.783, 3.24, 6.462], [3.188, 5.84, 7.297], [6.377, 5.831, 7.325], [3.188, 0.65, 7.325], [6.377, 0.654, 7.323], [3.188, 7.794, 7.366], [6.377, 7.786, 7.369], [3.188, 2.6, 7.393], [6.377, 2.604, 7.396], [3.189, 5.206, 9.116], [6.377, 5.196, 9.167], [3.188, 10.379, 9.151], [6.377, 10.384, 9.147], [3.188, 8.44, 9.212], [6.377, 8.447, 9.207], [3.188, 3.251, 9.267], [-0.0, 3.244, 9.272], [4.788, 5.904, 9.974], [1.589, 5.904, 9.974], [4.783, 0.611, 10.017], [1.594, 0.61, 10.017], [4.789, 7.867, 10.156], [1.588, 7.866, 10.156], [4.783, 2.551, 10.189], [1.593, 2.551, 10.19], [4.473, 5.455, 11.772], [1.904, 5.453, 11.771], [4.785, 0.188, 11.907], [1.591, 0.187, 11.906], [1.592, 8.363, 12.071], [4.786, 8.364, 12.071], [4.778, 2.573, 12.134], [1.598, 2.573, 12.134], [1.517, 3.694, 13.021], [4.858, 3.694, 13.018], [1.594, 7.272, 13.024], [4.782, 7.271, 13.023], [6.377, 1.897, 13.716], [3.187, 1.932, 13.697], [-0.002, 9.013, 13.728], [3.189, 9.021, 13.729], [6.377, 5.486, 13.899], [3.188, 5.474, 13.998], [1.578, 3.686, 14.827], [4.796, 3.686, 14.829], [4.785, 7.282, 14.828], [1.592, 7.284, 14.828], [1.595, 0.267, 14.997], [4.782, 0.262, 14.996], [3.187, 0.279, 15.819], [6.377, 0.276, 15.818], [6.374, 3.718, 15.757], [6.376, 7.24, 15.757], [3.19, 3.708, 15.779], [3.188, 7.248, 15.785], [4.784, 2.009, 16.728], [4.784, 8.938, 16.744], [4.787, 5.479, 16.696], [1.592, 2.013, 16.732], [1.592, 8.939, 16.739], [1.589, 5.476, 16.698], [6.375, 3.743, 17.692], [6.377, 0.279, 17.732], [6.377, 7.21, 17.703], [3.189, 3.741, 17.69], [3.187, 0.28, 17.735], [3.187, 7.212, 17.698], [4.781, 3.754, 18.613], [4.779, 0.275, 18.646], [4.783, 7.201, 18.616], [1.594, 3.754, 18.61], [1.596, 0.273, 18.644], [1.593, 7.205, 18.618], [3.186, 2.009, 19.59], [3.188, 8.94, 19.608], [3.189, 5.479, 19.586], [6.378, 2.01, 19.588], [6.376, 8.939, 19.605], [6.375, 5.478, 19.592], [4.781, 3.747, 20.53], [4.782, 0.266, 20.58], [4.782, 7.214, 20.556], [1.594, 3.744, 20.524], [1.593, 0.269, 20.578], [1.594, 7.215, 20.552], [3.172, 3.741, 21.44], [3.186, 0.269, 21.464], [3.186, 7.229, 21.449], [6.392, 3.74, 21.441], [6.378, 0.269, 21.455], [6.378, 7.229, 21.452]]}}], "notes_on_the_results": {"notes": ["the search could add or remove atoms at the chemical potentials given, as if from a reservoir, and the interface energy includes what that gained; had the two crystals been their only source, with pure elements left over, the same cells would give 2.23 J/m², or less if those elements reacted in turn"]}, "run_times": ["structure search with the learned potential PET-MAD (226 atoms): 702 s on 16 vCPUs (Intel Xeon).", "r²SCAN relaxation in our DFT code (226 atoms): 2,496 s on 16 vCPUs (AMD EPYC).", "r²SCAN single point in our DFT code (226 atoms): 2,103 s on 16 vCPUs (AMD EPYC)."]}